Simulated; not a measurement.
{"formula": "YPt3", "space_group": "Pm-3m", "property": "relaxed structure and ground state", "method": {"name": "r²SCAN+rVV10", "program": "dft", "spin_orbit_shift_from": {"band gap": "r²SCAN+rVV10+SOC", "formation energy": "r²SCAN+rVV10+SOC"}, "in_general": "The crystal is relaxed with density functional theory in a plane-wave PAW code, using r²SCAN+rVV10, with spin. That is r²SCAN, a meta-GGA functional, with the nonlocal rVV10 term for dispersion forces. DFT starts from a learned potential's guess (PET-MAD or PET-OMat) where that lies near the starting structure, and from the starting structure too where the guess goes far. A few collinear magnetic orders are tried wherever a moment survives, and the relaxation keeps the starting symmetry unless such an order lowers it. All this is at 0 K, for perfectly ordered crystals, without zero-point energy, spin–orbit coupling or a Hubbard U."}, "values": {"volume_Å3_per_atom": 16.96, "density_g_per_cm3": 16.5, "formation_energy_eV_per_atom": -1.051, "cohesive_energy_eV_per_atom": 6.73, "band_gap_eV": 0.0, "formation_energy_with_spin_orbit_eV_per_atom": -1.004, "band_gap_with_spin_orbit_eV": 0.0, "magnetic_order": "none"}, "structure": {"cell": {"a": 4.079}, "sites": [["Y", "1a", 0, 0, 0], ["Pt", "3c", 0, 0.5, 0.5]], "relaxed_in": "r²SCAN+rVV10", "starting_structure": "a measured one from the Crystallography Open Database", "before_relaxation": {"space_group": "Pm-3m", "cell": {"a": 4.069}, "sites": [["Y", "1a", 0, 0, 0], ["Pt", "3c", 0, 0.5, 0.5]]}}, "measured": ["Measured at an unlisted temperature: a = 4.069 Å (Erdmann and Keller, Journal of Solid State Chemistry 7, 40, 1973; COD 1537937). The relaxed volume is 0.7% larger."], "notes_on_the_results": {"notes": ["Relaxed YPt₃: space group Pm-3m, 4 atoms in the primitive cell, 16.96 Å³ per atom, 16.50 g/cm³", "Neighbours: Y has 12 Pt at 2.88 Å [cuboctahedron]. Pt has 4 Y at 2.88 Å and 8 Pt at 2.88 Å [cuboctahedron].", "Formation energy: −1.051 eV per atom, from hcp Y (space group P6_3/mmc, ferromagnetic in r²SCAN+rVV10, unlike the real metal; the moments lower it by about 40 meV per atom) and fcc Pt (space group Fm-3m).", "Cohesive energy: 6.73 eV per atom, from free atoms. The elements' own are Y 4.34, Pt 6.12. The calculated values leave out spin–orbit coupling.", "Magnetism: no moments. No lower state came from starting with parallel spins.", "Band gap (r²SCAN+rVV10): none, so it is a metal. The density of states at the Fermi level, averaged over about 0.1 eV, is 0.71 per eV per atom.", "In r²SCAN+rVV10 it is a metal with spin–orbit coupling and without it. The coupling raises the density of states at the Fermi level by 0.04 per eV per atom, to 0.75.", "In r²SCAN+rVV10 the coupling raises the formation energy by 0.047 eV per atom, to −1.004."]}, "run_times": {"this_calculation": ["r²SCAN+rVV10 single point, 4 runs (4 atoms): from 4 s (128 k-points, spin-polarised) to 7 s (500 k-points, spin-polarised, light settings) on 4 vCPUs (AMD EPYC), summing to 23 s.", "r²SCAN+rVV10 relaxation (4 atoms, 9×9×9 k-mesh, 5 steps): 8 s on 4 vCPUs (AMD EPYC).", "r²SCAN+rVV10 relaxation (4 atoms, 3,456 k-points, 4 steps): 7 s on 16 vCPUs (AMD EPYC).", "r²SCAN+rVV10 single point with band energies (4 atoms, 686 k-points, bands at 140 k-points): 9 s on 4 vCPUs (AMD EPYC).", "r²SCAN+rVV10 single point with density of states (4 atoms, 2,048 k-points): 6 s on 4 vCPUs (AMD EPYC).", "r²SCAN+rVV10+SOC single point with density of states (4 atoms, 2,048 k-points): 9 s on 16 vCPUs (AMD EPYC).", "Together these used 7.3 vCPU-minutes."]}}